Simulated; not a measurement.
{"formula": "Ba2CaCu2ZnO6", "space_group": "P4/mmm", "property": "infrared spectrum", "method": {"name": "r²SCAN, from the harmonic vibrations at Γ and the Born charges, with those charges from Berry phases, and with the electronic permittivity in HSE06", "program": "dft", "known_error": "In our tests of r²SCAN on 200 measured infrared and Raman lines of 41 crystals, half of the frequencies were within 1.6% and nine in ten within 7%, soft ones worst, but no intensity was compared with a measurement; none of those tests was on a magnet."}, "notes": ["In our tests HSE06's electronic permittivity was 5% below the measured one in MnO, and 7 to 25% below PBEsol+U's in four oxides.", "By symmetry, the optical modes are 4A1g + B1g + 5Eg, seen in Raman spectra alone; 5A2u + 6Eu, seen in infrared spectra alone; and B2u, seen in neither.", "Only a few kinds of bond are examined in naming a mode's motion, so it may also stretch others.", "The lines are at their harmonic, transverse frequencies. Stability away from Γ wasn't calculated. Intensities are areas, averaged over directions and for a mole of the formula as it's written. A relative one has the largest as 100, and is null where symmetry forbids the line. Brackets give the direction of the field that is absorbed. Only the main shares of the kinetic energy are given.", "The remaining notes are on the crystal's structure and ground state.", "r²SCAN can choose the wrong magnetic order, or give one to a crystal that really has none."], "caution": "The crystal's structure or ground state is in some doubt; see the notes after the results.", "structure": {"cell": {"a": 3.861, "c": 12.456}, "sites": [["Ba", "2g", 0, 0, 0.2785], ["Ca", "1a", 0, 0, 0], ["Cu", "2h", 0.5, 0.5, 0.1201], ["Zn", "1d", 0.5, 0.5, 0.5], ["O", "2h", 0.5, 0.5, 0.3599], ["O", "4i", 0, 0.5, 0.1251]], "relaxed_in": "r²SCAN", "starting_structure": "a calculated one from the Alexandria database"}, "values": {"infrared_active_lines": 11, "strongest_line_cm-1": 574, "its_intensity_km_per_mol": 2269, "total_intensity_km_per_mol": 6558, "highest_polar_longitudinal_frequency_cm-1": 816, "lines": [{"frequency_cm-1": 48, "symmetry": "Eg", "relative_intensity": null, "raman_active": true, "kinetic_energy": "Ba 74%, O 16%"}, {"frequency_cm-1": 80, "symmetry": "Eu (⊥ c)", "relative_intensity": 2, "raman_active": false, "kinetic_energy": "Zn 59%, O 20%"}, {"frequency_cm-1": 106, "symmetry": "Eu (⊥ c)", "relative_intensity": 7, "raman_active": false, "kinetic_energy": "Ba 53%, Cu 16%"}, {"frequency_cm-1": 109, "symmetry": "A1g", "relative_intensity": null, "raman_active": true, "kinetic_energy": "Cu 53%, Ba 41%"}, {"frequency_cm-1": 116, "symmetry": "A2u (∥ c)", "relative_intensity": 2, "raman_active": false, "kinetic_energy": "Zn 47%, Cu 28%, O 23%"}, {"frequency_cm-1": 131, "symmetry": "Eg", "relative_intensity": null, "raman_active": true, "kinetic_energy": "O 77%, Cu 23%"}, {"frequency_cm-1": 137, "symmetry": "Eg", "relative_intensity": null, "raman_active": true, "kinetic_energy": "Cu 39%, O 35%, Ba 26%"}, {"frequency_cm-1": 153, "symmetry": "A2u (∥ c)", "relative_intensity": 7, "raman_active": false, "kinetic_energy": "Ba 42%, Cu 41%"}, {"frequency_cm-1": 154, "symmetry": "A1g", "relative_intensity": null, "raman_active": true, "kinetic_energy": "Ba 55%, Cu 44%"}, {"frequency_cm-1": 189, "symmetry": "B2u", "relative_intensity": null, "raman_active": false, "kinetic_energy": "O 100%"}, {"frequency_cm-1": 215, "symmetry": "Eu (⊥ c)", "relative_intensity": 16, "raman_active": false, "kinetic_energy": "Ca 74%, Cu 21%"}, {"frequency_cm-1": 223, "symmetry": "Eu (⊥ c)", "relative_intensity": 27, "raman_active": false, "kinetic_energy": "O 80%, Zn 19%"}, {"frequency_cm-1": 261, "symmetry": "A2u (∥ c)", "relative_intensity": 2, "raman_active": false, "kinetic_energy": "Ca 60%, O 21%"}, {"frequency_cm-1": 280, "symmetry": "B1g", "relative_intensity": null, "raman_active": true, "kinetic_energy": "O 100%"}, {"frequency_cm-1": 335, "symmetry": "Eu (⊥ c)", "relative_intensity": 60, "raman_active": false, "kinetic_energy": "O 85%"}, {"frequency_cm-1": 342, "symmetry": "Eg", "relative_intensity": null, "raman_active": true, "kinetic_energy": "O 86%"}, {"frequency_cm-1": 351, "symmetry": "A2u (∥ c)", "relative_intensity": 41, "raman_active": false, "kinetic_energy": "O 66%, Ca 29%"}, {"frequency_cm-1": 412, "symmetry": "A1g", "relative_intensity": null, "raman_active": true, "kinetic_energy": "O 94%"}, {"frequency_cm-1": 569, "symmetry": "Eg", "relative_intensity": null, "raman_active": true, "kinetic_energy": "O 87%"}, {"frequency_cm-1": 574, "symmetry": "Eu (⊥ c)", "relative_intensity": 100, "raman_active": false, "kinetic_energy": "O 87%"}, {"frequency_cm-1": 670, "symmetry": "A1g", "relative_intensity": null, "raman_active": true, "kinetic_energy": "O 100%", "motion": "stretches Zn–O"}, {"frequency_cm-1": 785, "symmetry": "A2u (∥ c)", "relative_intensity": 27, "raman_active": false, "kinetic_energy": "O 69%, Zn 31%", "motion": "stretches Zn–O"}]}, "ground_state": {"method": "r²SCAN", "program": "dft", "energy_above_hull_meV_per_atom": 59, "magnetic_order": "antiferromagnetic"}, "notes_on_the_results": {"notes": ["The Born charges, as means over directions and each element's atoms, are 2.69 for Ba, 2.44 for Ca, 1.89 for Cu, 1.07 for Zn and −2.11 for O. A line's dipole needn't follow from the mean Born charges, since their principal values run from 0.47 to 2.60 for Cu, from 0.36 to 2.48 for Zn and from −3.16 to −1.61 for O.", "The remaining notes are on the crystal's structure and ground state.", "Without a U, the gap in r²SCAN of a compound with moments on an open d shell can be several times too narrow."]}, "run_times": {"this_property": ["r²SCAN finite-difference Γ-point phonons with their ground state (24 atoms, 64 k-points, spin-polarised): 4.7 min on 16 vCPUs (Intel Xeon).", "r²SCAN single point with Berry-phase polarisation, 17 runs (24 atoms, 147 k-points, spin-polarised): 14 s to 2.4 min each on 16 vCPUs, summing to 16 min.", "HSE06 single point (24 atoms, 32 k-points, spin-polarised): 53 s on 16 vCPUs (Intel Xeon).", "HSE06 DFPT permittivity and Born charges with their ground state (24 atoms, 32 k-points, further k-points of its own for the field's response, spin-polarised): 12 min on 32 vCPUs (Intel Xeon).", "Together these used 12 vCPU-hours."]}}